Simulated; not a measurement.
{"formula": "SnTaV2O8", "space_group": "Cmmm", "property": "magnetocrystalline anisotropy and orbital moments", "method": {"name": "r²SCAN with spin–orbit coupling, by second variation with a local stand-in for r²SCAN's exchange–correlation kernel in the spins' response", "program": "dft", "known_error": "On 20 ferromagnetic metals in our tests, given their measured structures and orders, it had the measured easy direction for 15 and the anisotropy constant within a factor of two for 10, but another order can reverse its sign."}, "notes": ["The finest k-mesh has 3,072 points, with 82 empty bands and a smearing of 0.1 eV.", "An element's sites are numbered as they come in the structure.", "The remaining notes are on the crystal's structure and ground state.", "r²SCAN+U can choose the wrong magnetic order, or give one to a crystal that really has none."], "caution": "The crystal's structure or ground state is in some doubt; see the notes after the results.", "structure": {"cell": {"a": 6.481, "b": 6.553, "c": 6.221}, "sites": [["Sn", "2a", 0, 0, 0], ["Ta", "2d", 0, 0, 0.5], ["V", "4l", 0, 0.5, 0.2495], ["O", "4g", 0.3128, 0, 0], ["O", "4h", 0.3048, 0, 0.5], ["O", "8n", 0, 0.2011, 0.2598]], "relaxed_in": "r²SCAN+U (U = 1 eV on V)", "starting_structure": "a calculated one from the Alexandria database"}, "values": {"anisotropy_constant_MJ_per_m3": null}, "ground_state": {"method": "r²SCAN+U", "program": "dft", "energy_above_hull_meV_per_atom": 49, "magnetic_order": "ferromagnetic"}, "notes_on_the_results": {"notes": ["None of the figures below is given as a value, since it is an oxide or a halide that comes out as a metal, which is often false and then spoils the anisotropy.", "Spin–orbit coupling is added to the collinear state by second variation. In r²SCAN the spin moments within atomic spheres are V 1.22, O1 −0.04 μB. This calculation leaves out the U, so its moments and gap differ from the ground state's. The net spin moment gives μ₀M = 0.26 T.", "The easiest direction comes out as a. Spins along c cost 0.075 meV per magnetic atom more, and along b, the hardest, 0.103. The barrier between the first two is K = 0.182 MJ/m³, to within about 0.003 from the k-points and their smearing.", "Orbital moments within atomic spheres, in second variation, with the spins along a and then along c, and positive where parallel to the atom's spin: Ta −0.007 and −0.005; V −0.032 and −0.027 μB.", "The remaining notes are on the crystal's structure and ground state.", "The crystal comes out as a metal with its U, which suits insulators: a U favours moments, and an order of charges or orbitals that would open a gap can be missed."]}, "run_times": {"this_property": ["r²SCAN single point with force-theorem magnetic anisotropy, 2 runs (12 atoms, 384 k-points, spin-polarised): 31 s and 98 s (3,072-point k-mesh for the non-self-consistent bands) on 16 vCPUs (AMD EPYC).", "pymatgen, Ewald sums of magnetic dipoles: 1 s on 4 vCPUs (AMD EPYC).", "Together these used 34 vCPU-minutes."]}}